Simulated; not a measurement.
{"formula": "NdCu2Ge2", "space_group": "I4/mmm", "property": "electric field gradients and quadrupole couplings", "method": {"name": "r²SCAN", "program": "our DFT code", "known_error": "In our tests on 74 crystals, 83 quadrupole couplings of various elements lay typically 10% from the measured ones, and within 25% four times in five, though small ones can be far off."}, "notes": ["The gradients are for atoms at rest. Vzz is the tensor's principal value of largest size. A coupling is the size of eQVzz/h, for the isotope's tabulated quadrupole moment Q (Stone, IAEA, INDC(NDS)-0833, 2021).", "In our tests on five metals of lanthanides with 4f in the core, each relaxed in both codes, our DFT code's and VASP's gradients at atoms other than the lanthanide and Pt differed by up to a quarter, and small ones and their asymmetries by more.", "Any hyperfine field from the 4f moments of Nd is left out.", "The remaining notes are on the crystal's structure and ground state.", "Nd is calculated as trivalent, with its 4f electrons held in the core, so their moment and levels are left out. Its PAW file is pslibrary's, regenerated with an added f projector that was set by agreement with VASP."], "caution": "Some of these results are doubtful; see the notes after them.", "values": {"sites": {"Nd": {"Vzz_1e21_V_per_m2": null}, "Cu": {"Vzz_1e21_V_per_m2": -1.05, "asymmetry": 0.0, "Vzz_axis": "along c", "isotope": "63Cu", "quadrupole_coupling_size_MHz": 5.59, "highest_NQR_line_MHz": 2.8}, "Ge": {"Vzz_1e21_V_per_m2": 6.72, "asymmetry": 0.0, "isotope": "73Ge", "quadrupole_coupling_size_MHz": 31.9, "highest_NQR_line_MHz": 5.31}}}, "structure": {"cell": {"a": 4.137, "c": 10.188}, "sites": [["Nd", "2a", 0, 0, 0], ["Cu", "4d", 0, 0.5, 0.25], ["Ge", "4e", 0, 0, 0.3768]], "relaxed_in": "r²SCAN", "starting_structure": "a calculated one from the Materials Project"}, "ground_state": {"method": "r²SCAN", "program": "our DFT code", "energy_above_hull_meV_per_atom": 0, "magnetic_order_without_4f_moments": "none"}, "notes_on_the_results": {"notes": ["In 10²¹ V/m², Vzz comes out as +2.31 (asymmetry 0.00) at Nd. That isn't given as a value, since the 4f electrons are frozen as a round shell, which leaves out their own gradient.", "At Cu, a coarser mesh of k-points changes the gradient by 5%.", "By Löwdin's projections, Cu's d orbitals hold 9.71 electrons, and dxy + dx²−y² − (dxz + dyz)/2 − dz² is +0.02, with z along the axis of Vzz. These counts move charge from anions to cations, so they compare only between sites with like neighbours, and to about 0.03 electron. A positive imbalance makes Vzz more positive, but uneven p orbitals, which aren't counted, often outweigh it.", "At Ge, a coarser mesh of k-points may change the gradient by up to a quarter, or by 0.04 × 10²¹ V/m² where it is small."]}, "run_times": {"this_property": ["Our DFT code, r²SCAN single point with electric field gradients, 2 runs (5 atoms): 22 s (2,025 k-points) and 42 s (4,608 k-points) on 4 vCPUs (AMD EPYC).", "Our DFT code, r²SCAN single point (5 atoms, 972 k-points): 16 s on 4 vCPUs (AMD EPYC).", "Together these used 5.3 vCPU-minutes."]}}